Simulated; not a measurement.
{"material": "VPd₃ on 3C-SiC(110)", "family": "contacts to silicon carbide", "design": {"semiconductor": "3C-SiC", "face": "(110)", "contact": "VPd3"}, "name": "VPd₃ on 3C-SiC(110)", "semiconductor": "3C-SiC", "semiconductor_face": "(110)", "contact": "VPd3", "contact_structure": "relaxed from COD 2311010", "contact_space_group": "I4/mmm", "spin": "none, so any magnetic order is left out", "terminating_element": null, "segregated_element": null, "method": "Periodic cells of alternating semiconductor and contact, each with two interfaces and its own orientation of the contact, which takes the strain. The learned potential PET-MAD chose each cell's endings and arrangement. Our DFT code then relaxed all but the semiconductor's middle in r²SCAN (PAW, 480 eV). A barrier joins r²SCAN's Fermi level to the bulk's HSE06 band edges through the electrostatic potential in that middle, with spin–orbit coupling in the valence edge. It and the interface energy are means of the cell's two interfaces. The interface energy is against the bulk semiconductor and the strained contact, whose strain energy is the learned potential's, at the chemical potentials given, which are in the middle of any range that is left free, and against the pure element for any added atoms. That with no reservoir has each cell at the potentials that favour it least, of those that the two crystals allow. A relaxation has settled once its forces are under 0.12 eV/Å and the next step promises under 0.03 eV, or once they are under 0.35 eV/Å and two steps have gained under 0.03 eV.", "check_against_measurements": {"summary": "This method failed its comparison with measurements on such contacts. Against 8 published barriers of cleanly laid or reacted contacts on bare 6H-SiC, it was 0.39 eV off (root mean square), and 0.18 eV too high on average. Seven more, on oxygen-covered 3C-SiC, were 0.71 eV too low. Over all 15, the difference between two contacts was 0.51 eV off, which is worse than the 0.41 eV of predicting none, and had the right sign in only 12 of 23 pairs that differ by 0.2 eV or more. Most compounds, and interface energies, are unchecked. The calculated gaps are 0.11 to 0.14 eV under the measured ones in Hara's thesis (Kyoto University). So these values are this method's, and aren't known to be a real contact's.", "properties": {}}, "notes": ["every interface is clean and at 0 K; the search lets the outer 3 to 4 Å of each crystal mix, which for a reactive metal can take up most or all of the contact, as that may be only 11 Å thick", "the search is short and can miss the lowest arrangement, and the barriers have no image lowering or band bending", "the k-mesh is shifted to leave out the zone's centre, so states at a band's very edge aren't sampled; a negative barrier means that the Fermi level lies in the band, and its size is rough", "VASP supplied the band edges' small steps from the k-mesh to the true extrema, and the spin–orbit shift"], "electron_barrier_eV": 0.67, "hole_barrier_eV": 1.55, "hse06_band_gap_eV": 2.22, "interface_energy_J_per_m2": 1.45, "interface_energy_with_no_reservoir_J_per_m2": 1.93, "values_are": "means over the cells", "cells_without_a_result": 0, "barrier_standard_error_eV": 0.19, "barrier_standard_error_is": "from the 0.27 eV by which such a contact's cells usually scatter", "chemical_potentials_against_the_elements_eV": {"Si": -0.36, "C": -0.36, "V": -0.49, "Pd": -0.16}, "cells": [{"contact_face": "(110)", "contact_strains_percent": [-1.8, -2.6], "area_angstrom2": 40.2, "formula": "C40Pd26Si44V6", "electron_barrier_eV": 0.65, "hole_barrier_eV": 1.58, "interface_energy_J_per_m2": 1.43, "rough_electron_barriers_at_the_semiconductors_upper_and_lower_faces_from_the_field_in_its_middle_eV": [0.71, 0.59], "k_mesh": [6, 4, 1], "largest_force_eV_per_angstrom": 0.075, "relaxation_settled": true, "thickest_mixed_layer_angstrom": 0.2, "contact_atoms": 32, "contact_atoms_over_3.6_angstrom_from_the_semiconductors": 19, "structure_from_the_learned_potential": {"lattice_angstrom": [[3.079, 4.354, 0.0], [-6.157, 4.354, 0.0], [-0.715, -2.454, 33.976]], "species": ["V", "V", "Pd", "Pd", "Pd", "Pd", "Pd", "Pd", "Pd", "Pd", "Si", "Si", "Si", "C", "C", "Si", "Si", "C", "C", "Si", "Si", "C", "Si", "C", "Si", "C", "Si", "C", "Si", "C", "Si", "C", "Si", "C", "Si", "C", "Si", "C", "Si", "C", "Si", "C", "Si", "C", "Si", "C", "Si", "C", "Si", "C", "Si", "C", "Si", "C", "Si", "C", "Si", "C", "Si", "C", "Si", "C", "Si", "C", "Si", "C", "Si", "C", "Si", "Si", "C", "Si", "C", "C", "C", "Si", "C", "C", "Si", "Si", "Si", "C", "Si", "C", "Si", "C", "C", "C", "Si", "Si", "Si", "C", "Si", "Pd", "Si", "Pd", "Pd", "Pd", "Pd", "Pd", "Pd", "Pd", "V", "V", "Pd", "Pd", "Pd", "Pd", "V", "V", "Pd", "Pd", "Pd", "Pd", "Pd", "Pd"], "cartesian_positions_angstrom": [[-1.733, 2.163, -12.396], [-3.157, 6.374, -12.221], [-0.383, 4.108, -12.089], [-4.886, 4.132, -12.062], [0.958, 2.085, -10.829], [-0.786, 6.378, -10.804], [1.706, 5.065, -10.54], [-3.019, 4.843, -9.957], [-2.796, 7.834, -9.228], [-0.165, 3.769, -9.114], [-4.526, 6.439, -8.59], [-1.659, 2.058, -8.567], [-1.357, 6.2, -8.489], [-3.118, 3.189, -8.421], [-4.605, 5.464, -6.957], [0.004, 0.015, -6.99], [-3.099, 4.304, -6.938], [-1.532, 1.092, -6.923], [-1.566, 5.384, -6.841], [0.004, 4.366, -6.874], [-1.549, 6.534, -5.371], [-3.091, 3.254, -5.376], [-4.608, 6.532, -5.402], [-3.075, 7.632, -5.422], [-1.544, 2.176, -5.387], [0.008, 3.245, -5.385], [-3.079, 4.354, -3.848], [-1.539, 5.442, -3.848], [-6.157, 4.354, -3.848], [-4.618, 5.442, -3.848], [0.0, 4.354, -3.848], [-1.539, 1.088, -3.848], [-1.539, 6.531, -2.309], [-3.079, 3.265, -2.309], [-4.618, 6.531, -2.309], [-3.079, 7.619, -2.309], [-1.539, 2.177, -2.309], [0.0, 3.265, -2.309], [-3.079, 4.354, -0.77], [-1.539, 5.442, -0.77], [-6.157, 4.354, -0.77], [-4.618, 5.442, -0.77], [0.0, 4.354, -0.77], [-1.539, 1.088, -0.77], [-1.539, 6.531, 0.77], [-3.079, 3.265, 0.77], [-4.618, 6.531, 0.77], [-3.079, 7.619, 0.77], [-1.539, 2.177, 0.77], [0.0, 3.265, 0.77], [-3.079, 4.354, 2.309], [-1.539, 5.442, 2.309], [-6.157, 4.354, 2.309], [-4.618, 5.442, 2.309], [0.0, 4.354, 2.309], [-1.539, 1.088, 2.309], [-1.539, 6.531, 3.848], [-3.079, 3.265, 3.848], [-4.618, 6.531, 3.848], [-3.079, 7.619, 3.848], [-1.539, 2.177, 3.848], [0.0, 3.265, 3.848], [-3.079, 4.352, 5.393], [-1.539, 5.44, 5.389], [-6.158, 4.355, 5.386], [-4.618, 5.441, 5.385], [0.0, 4.352, 5.393], [-1.54, 1.09, 5.394], [1.543, 2.176, 6.921], [-1.542, 6.526, 6.931], [-3.078, 7.62, 6.921], [-1.541, 2.176, 6.941], [0.001, 3.263, 6.936], [-3.081, 3.262, 6.94], [-4.614, 5.439, 8.456], [-0.0, 0.006, 8.456], [-1.541, 5.437, 8.47], [-1.541, 1.089, 8.489], [-0.005, 4.353, 8.48], [-3.074, 4.345, 8.486], [1.541, 2.193, 9.972], [-3.075, 7.622, 9.976], [-1.55, 6.518, 10.021], [-0.006, 3.262, 10.031], [-1.529, 2.162, 10.05], [-3.076, 3.233, 10.046], [-4.6, 5.45, 11.484], [-1.563, 5.439, 11.533], [-6.097, 4.304, 11.555], [-3.078, 4.362, 11.56], [-0.035, 4.378, 11.569], [1.562, 5.382, 11.572], [-4.232, 6.532, 12.963], [-1.936, 6.98, 13.049], [-1.523, 1.731, 13.319], [-0.02, 3.398, 13.728], [-2.644, 4.191, 13.982], [2.468, 4.062, 14.641], [-0.17, 5.901, 14.842], [-4.771, 5.741, 15.013], [-0.953, 1.931, 16.155], [-2.461, 6.142, 16.18], [-3.987, 3.767, 16.304], [0.576, 3.891, 16.406], [-1.744, 3.965, 17.632], [-3.263, 8.325, 17.546], [-0.146, 6.08, 17.652], [-4.79, 6.111, 17.693], [-2.521, 6.124, 19.01], [-0.944, 1.747, 19.042], [0.631, 3.923, 19.037], [-4.029, 3.954, 19.019], [-0.255, 6.153, 20.416], [-4.835, 6.115, 20.537], [-1.681, 3.911, 20.396], [-3.206, 8.245, 20.416]]}, "structure_relaxed_in_r2scan": {"lattice_angstrom": [[3.079, 4.354, 0.0], [-6.157, 4.354, 0.0], [-0.704, -2.409, 33.976]], "species": ["V", "V", "Pd", "Pd", "Pd", "Pd", "Pd", "Pd", "Pd", "Pd", "Si", "Si", "Si", "C", "C", "Si", "Si", "C", "C", "Si", "Si", "C", "Si", "C", "Si", "C", "Si", "C", "Si", "C", "Si", "C", "Si", "C", "Si", "C", "Si", "C", "Si", "C", "Si", "C", "Si", "C", "Si", "C", "Si", "C", "Si", "C", "Si", "C", "Si", "C", "Si", "C", "Si", "C", "Si", "C", "Si", "C", "Si", "C", "Si", "C", "Si", "C", "Si", "Si", "C", "Si", "C", "C", "C", "Si", "C", "C", "Si", "Si", "Si", "C", "Si", "C", "Si", "C", "C", "C", "Si", "Si", "Si", "C", "Si", "Pd", "Si", "Pd", "Pd", "Pd", "Pd", "Pd", "Pd", "Pd", "V", "V", "Pd", "Pd", "Pd", "Pd", "V", "V", "Pd", "Pd", "Pd", "Pd", "Pd", "Pd"], "cartesian_positions_angstrom": [[-1.748, 2.129, -12.364], [-3.127, 6.323, -12.235], [-0.396, 4.056, -12.056], [-4.9, 4.087, -12.044], [1.016, 2.07, -10.824], [-0.81, 6.331, -10.798], [1.727, 5.064, -10.516], [-3.025, 4.798, -9.965], [-2.755, 7.85, -9.226], [-0.183, 3.759, -9.126], [-4.516, 6.484, -8.573], [-1.668, 2.069, -8.556], [-1.359, 6.195, -8.49], [-3.124, 3.192, -8.378], [-4.604, 5.475, -6.962], [0.008, 0.016, -6.995], [-3.1, 4.32, -6.925], [-1.532, 1.089, -6.926], [-1.561, 5.386, -6.838], [0.005, 4.355, -6.883], [-1.546, 6.538, -5.371], [-3.091, 3.259, -5.367], [-4.607, 6.535, -5.398], [-3.072, 7.636, -5.419], [-1.544, 2.18, -5.388], [0.007, 3.246, -5.381], [-3.079, 4.354, -3.848], [-1.539, 5.442, -3.848], [-6.157, 4.354, -3.848], [-4.618, 5.442, -3.848], [0.0, 4.354, -3.848], [-1.539, 1.088, -3.848], [-1.539, 6.531, -2.309], [-3.079, 3.265, -2.309], [-4.618, 6.531, -2.309], [-3.079, 7.619, -2.309], [-1.539, 2.177, -2.309], [0.0, 3.265, -2.309], [-3.079, 4.354, -0.77], [-1.539, 5.442, -0.77], [-6.157, 4.354, -0.77], [-4.618, 5.442, -0.77], [0.0, 4.354, -0.77], [-1.539, 1.088, -0.77], [-1.539, 6.531, 0.77], [-3.079, 3.265, 0.77], [-4.618, 6.531, 0.77], [-3.079, 7.619, 0.77], [-1.539, 2.177, 0.77], [0.0, 3.265, 0.77], [-3.079, 4.354, 2.309], [-1.539, 5.442, 2.309], [-6.157, 4.354, 2.309], [-4.618, 5.442, 2.309], [0.0, 4.354, 2.309], [-1.539, 1.088, 2.309], [-1.539, 6.531, 3.848], [-3.079, 3.265, 3.848], [-4.618, 6.531, 3.848], [-3.079, 7.619, 3.848], [-1.539, 2.177, 3.848], [0.0, 3.265, 3.848], [-3.079, 4.352, 5.393], [-1.54, 5.442, 5.389], [-6.158, 4.354, 5.385], [-4.618, 5.441, 5.383], [-0.002, 4.353, 5.393], [-1.541, 1.089, 5.391], [1.54, 2.177, 6.919], [-1.543, 6.53, 6.931], [-3.08, 7.62, 6.919], [-1.542, 2.174, 6.938], [-0.002, 3.263, 6.936], [-3.081, 3.263, 6.94], [-4.617, 5.44, 8.451], [-0.004, 0.006, 8.455], [-1.543, 5.442, 8.47], [-1.545, 1.086, 8.479], [-0.009, 4.355, 8.482], [-3.075, 4.35, 8.487], [1.536, 2.194, 9.965], [-3.079, 7.626, 9.975], [-1.553, 6.532, 10.022], [-0.014, 3.258, 10.028], [-1.534, 2.157, 10.036], [-3.076, 3.235, 10.044], [-4.604, 5.454, 11.475], [-1.566, 5.441, 11.518], [-6.097, 4.302, 11.56], [-3.085, 4.373, 11.551], [-0.038, 4.371, 11.572], [1.557, 5.376, 11.559], [-4.23, 6.498, 12.979], [-1.941, 6.968, 13.093], [-1.543, 1.75, 13.286], [-0.034, 3.388, 13.737], [-2.649, 4.183, 13.943], [2.419, 4.1, 14.594], [-0.126, 5.874, 14.848], [-4.79, 5.73, 15.022], [-0.941, 1.931, 16.184], [-2.45, 6.143, 16.114], [-3.947, 3.774, 16.276], [0.558, 3.868, 16.432], [-1.744, 3.98, 17.639], [-3.234, 8.309, 17.52], [-0.158, 6.102, 17.649], [-4.756, 6.103, 17.704], [-2.519, 6.135, 19.033], [-0.912, 1.752, 19.009], [0.654, 3.936, 19.034], [-4.026, 3.957, 19.041], [-0.239, 6.146, 20.418], [-4.839, 6.111, 20.562], [-1.657, 3.897, 20.39], [-3.211, 8.241, 20.428]]}}, {"contact_face": "(101)", "contact_strains_percent": [6.9, 0.7], "area_angstrom2": 53.6, "formula": "C50Pd36Si54V9", "electron_barrier_eV": 0.7, "hole_barrier_eV": 1.52, "interface_energy_J_per_m2": 1.46, "k_mesh": [4, 4, 1], "largest_force_eV_per_angstrom": 0.065, "relaxation_settled": true, "thickest_mixed_layer_angstrom": 1.0, "contact_atoms": 45, "contact_atoms_over_3.6_angstrom_from_the_semiconductors": 27, "structure_from_the_learned_potential": {"lattice_angstrom": [[6.157, 4.354, 0.0], [-6.157, 4.354, 0.0], [2.428, -1.775, 33.149]], "species": ["V", "V", "V", "Pd", "Pd", "Pd", "Pd", "Pd", "Pd", "Pd", "Pd", "Pd", "Si", "Si", "C", "C", "Si", "Si", "C", "Si", "C", "C", "C", "C", "Si", "Si", "Si", "Si", "C", "Si", "C", "Si", "C", "Si", "C", "Si", "C", "Si", "C", "Si", "C", "Si", "C", "Si", "C", "Si", "C", "Si", "C", "Si", "C", "Si", "C", "Si", "C", "Si", "C", "Si", "C", "Si", "C", "Si", "C", "Si", "C", "Si", "C", "Si", "C", "Si", "C", "Si", "C", "Si", "C", "Si", "C", "Si", "C", "Si", "C", "Si", "C", "Si", "C", "Si", "C", "Si", "C", "Si", "C", "C", "Si", "C", "Si", "Si", "Si", "C", "C", "Si", "C", "C", "C", "Si", "C", "Si", "Si", "C", "Si", "C", "Si", "C", "Si", "Si", "Pd", "Si", "Pd", "Si", "Pd", "Pd", "Pd", "Pd", "Pd", "Pd", "Pd", "V", "V", "V", "Pd", "Pd", "Pd", "Pd", "Pd", "Pd", "Pd", "Pd", "Pd", "V", "V", "V", "Pd", "Pd", "Pd", "Pd", "Pd", "Pd", "Pd", "Pd", "Pd"], "cartesian_positions_angstrom": [[2.006, 3.922, -12.278], [-1.971, 3.934, -12.218], [-0.021, 8.178, -12.238], [-0.002, 5.511, -11.303], [-1.983, 1.641, -11.244], [1.978, 1.689, -11.171], [-4.232, 3.203, -10.705], [4.235, 3.187, -10.68], [2.263, 4.783, -9.799], [-0.011, 0.532, -9.803], [-2.265, 4.785, -9.775], [-0.003, 3.418, -9.29], [1.693, 2.014, -8.58], [-1.693, 2.004, -8.585], [3.07, 3.262, -8.425], [-3.068, 3.255, -8.431], [1.529, 6.596, -8.429], [-1.526, 6.606, -8.414], [0.003, 7.605, -8.403], [0.001, 4.356, -6.991], [4.604, 5.421, -6.934], [-4.603, 5.422, -6.935], [-1.537, 5.443, -6.912], [1.536, 5.446, -6.913], [3.061, 4.349, -6.914], [-3.062, 4.345, -6.916], [0.001, 0.008, -6.923], [1.531, 6.536, -5.375], [-0.0, 3.26, -5.426], [-1.532, 6.537, -5.373], [-3.08, 3.26, -5.379], [-1.545, 2.175, -5.405], [3.079, 3.26, -5.379], [1.546, 2.174, -5.405], [-0.0, 7.626, -5.376], [-3.079, 4.354, -3.848], [1.539, 5.442, -3.848], [0.0, 0.0, -3.848], [-1.539, 5.442, -3.848], [0.0, 4.354, -3.848], [-1.539, 1.088, -3.848], [3.079, 4.354, -3.848], [1.539, 1.088, -3.848], [-1.539, 6.531, -2.309], [-3.079, 3.265, -2.309], [1.539, 2.177, -2.309], [0.0, 7.619, -2.309], [1.539, 6.531, -2.309], [0.0, 3.265, -2.309], [-1.539, 2.177, -2.309], [3.079, 3.265, -2.309], [-6.157, 4.354, -0.77], [-1.539, 5.442, -0.77], [3.079, 4.354, -0.77], [1.539, 1.088, -0.77], [-3.079, 4.354, -0.77], [1.539, 5.442, -0.77], [0.0, 4.354, -0.77], [-1.539, 1.088, -0.77], [1.539, 2.177, 0.77], [0.0, 7.619, 0.77], [-1.539, 2.177, 0.77], [3.079, 3.265, 0.77], [-1.539, 6.531, 0.77], [-3.079, 3.265, 0.77], [1.539, 6.531, 0.77], [0.0, 3.265, 0.77], [3.079, 4.354, 2.309], [1.539, 1.088, 2.309], [0.0, 4.354, 2.309], [-1.539, 1.088, 2.309], [-6.157, 4.354, 2.309], [-1.539, 5.442, 2.309], [-3.079, 4.354, 2.309], [1.539, 5.442, 2.309], [-1.539, 2.177, 3.848], [3.079, 3.265, 3.848], [1.539, 6.531, 3.848], [0.0, 3.265, 3.848], [1.539, 2.177, 3.848], [0.0, 7.619, 3.848], [-1.539, 6.531, 3.848], [-3.079, 3.265, 3.848], [-0.0, 4.355, 5.384], [-1.54, 1.087, 5.389], [-3.078, 4.352, 5.394], [1.541, 5.441, 5.389], [3.08, 4.354, 5.393], [-4.617, 5.441, 5.389], [-0.001, -0.001, 5.38], [-1.541, 5.443, 5.397], [-0.0, 7.61, 6.911], [1.535, 2.184, 6.922], [-0.003, 3.269, 6.915], [-1.537, 2.176, 6.931], [1.546, 6.527, 6.931], [-1.542, 6.529, 6.943], [-3.076, 3.267, 6.947], [3.081, 3.259, 6.947], [0.002, -0.008, 8.43], [1.54, 1.074, 8.455], [1.547, 5.422, 8.459], [-1.529, 1.087, 8.478], [-0.004, 4.346, 8.465], [-1.552, 5.436, 8.496], [3.088, 4.358, 8.487], [-3.087, 4.346, 8.499], [0.08, 7.546, 9.892], [1.399, 2.181, 9.948], [-0.063, 3.268, 9.946], [-1.54, 2.192, 10.044], [-3.096, 3.263, 10.051], [1.554, 6.412, 10.071], [-1.423, 6.452, 10.076], [3.025, 3.554, 10.728], [0.093, 8.475, 11.447], [0.482, 4.574, 11.589], [-3.082, 4.208, 11.725], [4.508, 5.351, 12.114], [1.408, 1.514, 12.238], [-1.727, 6.081, 12.449], [2.124, 6.441, 12.553], [-1.627, 3.481, 13.441], [2.499, 3.836, 13.479], [0.229, 8.002, 13.648], [0.354, 5.311, 14.214], [-3.566, 5.282, 14.498], [4.414, 5.364, 14.669], [-3.715, 2.827, 15.228], [0.457, 2.703, 15.007], [-1.744, 7.082, 15.155], [-5.832, 4.545, 16.112], [-1.562, 4.476, 15.96], [2.405, 4.502, 16.04], [0.366, 6.258, 16.804], [-1.655, 1.98, 16.944], [2.429, 1.868, 16.807], [0.367, 3.708, 17.642], [4.503, 3.696, 17.644], [-3.742, 3.736, 17.744], [2.422, 5.58, 18.512], [0.394, 1.198, 18.586], [-1.669, 5.498, 18.497], [0.365, 7.272, 19.404], [-1.658, 2.919, 19.533], [2.444, 2.922, 19.281], [0.408, 4.602, 20.084], [4.452, 4.579, 20.074], [-3.711, 4.691, 20.188]]}, "structure_relaxed_in_r2scan": {"lattice_angstrom": [[6.157, 4.354, 0.0], [-6.157, 4.354, 0.0], [2.433, -1.721, 33.06]], "species": ["V", "V", "V", "Pd", "Pd", "Pd", "Pd", "Pd", "Pd", "Pd", "Pd", "Pd", "Si", "Si", "C", "C", "Si", "Si", "C", "Si", "C", "C", "C", "C", "Si", "Si", "Si", "Si", "C", "Si", "C", "Si", "C", "Si", "C", "Si", "C", "Si", "C", "Si", "C", "Si", "C", "Si", "C", "Si", "C", "Si", "C", "Si", "C", "Si", "C", "Si", "C", "Si", "C", "Si", "C", "Si", "C", "Si", "C", "Si", "C", "Si", "C", "Si", "C", "Si", "C", "Si", "C", "Si", "C", "Si", "C", "Si", "C", "Si", "C", "Si", "C", "Si", "C", "Si", "C", "Si", "C", "Si", "C", "C", "Si", "C", "Si", "Si", "Si", "C", "C", "Si", "C", "C", "C", "Si", "C", "Si", "Si", "C", "Si", "C", "Si", "C", "Si", "Si", "Pd", "Si", "Pd", "Si", "Pd", "Pd", "Pd", "Pd", "Pd", "Pd", "Pd", "V", "V", "V", "Pd", "Pd", "Pd", "Pd", "Pd", "Pd", "Pd", "Pd", "Pd", "V", "V", "V", "Pd", "Pd", "Pd", "Pd", "Pd", "Pd", "Pd", "Pd", "Pd"], "cartesian_positions_angstrom": [[1.984, 3.94, -12.177], [-1.963, 3.958, -12.135], [-0.027, 8.243, -12.152], [-0.003, 5.489, -11.277], [-2.003, 1.641, -11.238], [1.985, 1.681, -11.176], [-4.243, 3.246, -10.685], [4.227, 3.223, -10.663], [2.271, 4.811, -9.75], [-0.016, 0.559, -9.777], [-2.273, 4.808, -9.739], [-0.0, 3.394, -9.301], [1.697, 2.003, -8.577], [-1.699, 1.998, -8.582], [3.062, 3.242, -8.418], [-3.058, 3.242, -8.42], [1.52, 6.61, -8.432], [-1.515, 6.606, -8.419], [0.001, 7.622, -8.393], [0.002, 4.344, -7.007], [4.604, 5.423, -6.93], [-4.602, 5.421, -6.93], [-1.535, 5.439, -6.917], [1.537, 5.442, -6.923], [3.067, 4.349, -6.917], [-3.065, 4.346, -6.916], [0.001, 0.012, -6.912], [1.534, 6.537, -5.379], [0.001, 3.262, -5.425], [-1.534, 6.538, -5.376], [-3.077, 3.261, -5.378], [-1.542, 2.177, -5.403], [3.078, 3.262, -5.379], [1.543, 2.177, -5.403], [0.0, 7.623, -5.372], [-3.079, 4.354, -3.848], [1.539, 5.442, -3.848], [0.0, 0.0, -3.848], [-1.539, 5.442, -3.848], [0.0, 4.354, -3.848], [-1.539, 1.088, -3.848], [3.079, 4.354, -3.848], [1.539, 1.088, -3.848], [-1.539, 6.531, -2.309], [-3.079, 3.265, -2.309], [1.539, 2.177, -2.309], [0.0, 7.619, -2.309], [1.539, 6.531, -2.309], [0.0, 3.265, -2.309], [-1.539, 2.177, -2.309], [3.079, 3.265, -2.309], [-6.157, 4.354, -0.77], [-1.539, 5.442, -0.77], [3.079, 4.354, -0.77], [1.539, 1.088, -0.77], [-3.079, 4.354, -0.77], [1.539, 5.442, -0.77], [0.0, 4.354, -0.77], [-1.539, 1.088, -0.77], [1.539, 2.177, 0.77], [0.0, 7.619, 0.77], [-1.539, 2.177, 0.77], [3.079, 3.265, 0.77], [-1.539, 6.531, 0.77], [-3.079, 3.265, 0.77], [1.539, 6.531, 0.77], [0.0, 3.265, 0.77], [3.079, 4.354, 2.309], [1.539, 1.088, 2.309], [0.0, 4.354, 2.309], [-1.539, 1.088, 2.309], [-6.157, 4.354, 2.309], [-1.539, 5.442, 2.309], [-3.079, 4.354, 2.309], [1.539, 5.442, 2.309], [-1.539, 2.177, 3.848], [3.079, 3.265, 3.848], [1.539, 6.531, 3.848], [0.0, 3.265, 3.848], [1.539, 2.177, 3.848], [0.0, 7.619, 3.848], [-1.539, 6.531, 3.848], [-3.079, 3.265, 3.848], [0.004, 4.356, 5.385], [-1.538, 1.089, 5.394], [-3.075, 4.351, 5.395], [1.546, 5.442, 5.388], [3.083, 4.351, 5.398], [-4.615, 5.44, 5.39], [-0.0, -0.002, 5.382], [-1.538, 5.44, 5.397], [0.002, 7.608, 6.908], [1.543, 2.184, 6.923], [0.005, 3.269, 6.914], [-1.528, 2.178, 6.938], [1.549, 6.528, 6.931], [-1.54, 6.526, 6.944], [-3.071, 3.261, 6.941], [3.087, 3.259, 6.947], [0.007, -0.014, 8.431], [1.55, 1.065, 8.453], [1.559, 5.421, 8.454], [-1.517, 1.087, 8.487], [0.01, 4.348, 8.468], [-1.543, 5.43, 8.5], [3.098, 4.352, 8.497], [-3.076, 4.338, 8.489], [0.081, 7.54, 9.889], [1.415, 2.154, 9.954], [-0.03, 3.248, 9.933], [-1.53, 2.19, 10.067], [-3.088, 3.266, 10.05], [1.556, 6.403, 10.072], [-1.41, 6.434, 10.088], [3.026, 3.539, 10.739], [0.041, 8.425, 11.47], [0.447, 4.597, 11.554], [-3.091, 4.194, 11.725], [4.496, 5.359, 12.127], [1.346, 1.496, 12.255], [-1.753, 6.08, 12.466], [2.097, 6.413, 12.567], [-1.67, 3.491, 13.469], [2.488, 3.834, 13.472], [0.227, 7.999, 13.671], [0.386, 5.288, 14.236], [-3.585, 5.26, 14.466], [4.361, 5.35, 14.661], [-3.732, 2.805, 15.256], [0.432, 2.674, 14.995], [-1.761, 7.083, 15.14], [-5.821, 4.526, 16.134], [-1.589, 4.476, 15.986], [2.383, 4.467, 16.079], [0.342, 6.234, 16.759], [-1.652, 1.953, 16.896], [2.428, 1.835, 16.751], [0.299, 3.724, 17.618], [4.538, 3.71, 17.646], [-3.731, 3.763, 17.731], [2.415, 5.685, 18.508], [0.39, 1.267, 18.583], [-1.679, 5.559, 18.497], [0.344, 7.331, 19.332], [-1.65, 2.967, 19.465], [2.434, 3.004, 19.178], [0.414, 4.655, 20.025], [4.434, 4.629, 20.025], [-3.718, 4.774, 20.146]]}}], "notes_on_the_results": {"notes": ["the search could add or remove atoms at the chemical potentials given, as if from a reservoir, and the interface energy includes what that gained; had the two crystals been their only source, with pure elements left over, the same cells would give 1.93 J/m², or less if those elements reacted in turn"]}, "run_times": ["structure search with the learned potential PET-MAD, 4 runs (116 to 209 atoms): 747 to 1,211 s each on 16 vCPUs (AMD EPYC).", "r²SCAN relaxation in our DFT code, 2 runs (116 to 149 atoms): 230 to 580 s each on 16 vCPUs (Intel Xeon).", "r²SCAN single point in our DFT code (116 atoms): 805 s on 16 vCPUs (Intel Xeon).", "r²SCAN single point in our DFT code (149 atoms): 191 s on 16 vCPUs (Intel Xeon)."]}